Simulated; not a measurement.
{"subject": "Diffusion of one Os adatom on bare α-quartz SiO₂(0001), closed by siloxane bridges", "series": ["Adatoms on bare α-quartz SiO₂(0001), closed by siloxane bridges, in which the adatom changes", "Os adatoms on bare faces of compounds and semiconductors, in which the substrate changes"], "substrate": "The cell has H₁₄O₇₇Si₃₅ and one adatom, in 12.88 × 12.88 Å at 120°, and is 23.4 Å high. The slab was cut from the bulk crystal, with five planes of Si. Its lowest layers are held at the bulk's places, and their cut bonds are capped with OH. Its top was annealed with the learned potential PET-MAD-S 1.6, and r²SCAN+rVV10 then chose among several forms. Its lattice constants are r²SCAN+rVV10's. Its highest filled level lies at its back. The clean slab was relaxed in each semilocal method, also from one random shake, which found nothing lower by over 0.02 eV.", "method": {"r²SCAN+rVV10": "Plane-wave PAW in the DFT code, with a cutoff of 570 eV (the middle of a smooth one), 2 × 2 k-points centred on Γ, Gaussian smearing of 0.01 eV extrapolated to zero, and a dipole correction. Spin is collinear, with a free moment. Each site and saddle is converged to 0.03 eV/Å on DFT's own forces, and each saddle's DFT curvature along its path is negative or nearly zero, unless a doubt says otherwise. Forces had an SCF tolerance of 1e-6 eV an atom, which is looser than the default. Each energy had the default, and the program's search for lower electronic states.", "rev-vdW-DF2": "Converged in the same way in the same cell, with a cutoff of 510 eV. Its points began at r²SCAN+rVV10's, and it had no search of its own for other sites or paths.", "PBEsol": "Converged in the same way in the same cell, with a cutoff of 510 eV. Its points began at r²SCAN+rVV10's, and it had no search of its own for other sites or paths.", "HSE06+D3(BJ)": "Single points on r²SCAN+rVV10's structures, at 510 eV, with the search for lower electronic states. D3 has its published weights, under which its coefficients can jump along a path, so the barriers are HSE06's without it. Only each route's highest saddle was repeated.", "search": "The learned potential PET-MAD-S v1.6.0 and then PET-OMat-S v1.0.0, corrected to this case's 372 r²SCAN+rVV10 points, proposed the structures. From 18 unlike places it found 23 sites and traced 72 paths between sites. Exchange with the surface's atoms isn't covered. Every energy here is DFT's, but which sites a saddle joins, and the stability of each point in other directions, rest on that corrected potential. Routes that stop at a minimum beneath the surface weren't sought.", "left_out": "The energies have no zero-point or thermal part, and no spin–orbit coupling. The cell is neutral, and the surface has no defects but those named."}, "known_errors": ["Against 87 measured barriers on flat faces, mostly of metals, r²SCAN+rVV10's median error is 26% (0.08 eV), more often too high than too low, which misses our mark of 20%. Between cases that share an adatom or a substrate and differ by over 0.1 eV, it has the right order in 169 of 186 pairs, with a mean error of 47% of the mean difference. The measurements have errors too, and those of different laboratories sometimes differ severalfold. Only 9 of them aren't on metals (Ge(001), Si(001), TiO2(110), graphene), and there the median error is 31% (0.09 eV), or 26% in PBEsol.", "Against 26 measured adsorption energies of metal atoms, nearly all on metals, r²SCAN+rVV10's median error is 26% (0.53 eV; always guessing the measured median gives 15%), and it binds too strongly in 21. That misses our mark of 10%.", "A harder search from other starts, begun on another potential, was made for 19 random cases of this sort (4 slower ones, on the less symmetric faces above all, had not ended, and may do worse). It changed 1 of 18 barriers by over 0.03 eV (+0.12 eV), and 3 more had a value in only one of the searches. Rearranged structures are only met by chance, and it met one over 0.1 eV below the usual search's lowest in 4 of those cases. In one its lowest site was 0.1 eV (3%) lower.", "Thicker or wider slabs of this sort weren't tried with an adatom."], "meanings": "An adsorption energy is from the clean slab and the free atom, and is negative where the atom binds. A barrier for hopping is the highest saddle on the lowest route that was found from the adatom's lowest site to a copy of it, less that site's energy. A structure counts as rearranged, and not as a site, if an atom of the slab has left its place, or if the adatom lies over 2 Å below where it would touch the slab from above (by covalent radii).", "doubts": ["Some of these results are doubtful; see the notes after them."], "energies_eV": {"adsorption energy": {"r²SCAN+rVV10": -0.602, "rev-vdW-DF2": -0.732, "PBEsol": -1.424, "HSE06+D3(BJ)": -0.439}, "adsorption energy in the rearranged structure": {"r²SCAN+rVV10": -1.086}}, "not_found": ["r²SCAN+rVV10 has no barrier for hopping in the easiest direction, as its search ended with no route whose site and highest saddle it had both matched to converged ones."], "agreement_between_methods": ["The adsorption energy spans 0.985 eV among these 4 methods, or 123% of their mean size.", "They agree on the sign of each energy that more than one of them gives."], "sites_and_saddles_in_r²SCAN+rVV10": {"lowest site": {"nearest_neighbours_A": "1 O at 1.90, 1 O at 2.03, 1 Si at 2.29, 1 Si at 2.43", "height_over_the_clean_slab's_outermost_atom_A": 0.3, "most_displaced_atom_of_the_slab": "O, by 1.08 Å, with its neighbours 1 Si at 1.63, 1 Si at 1.70 Å", "adatom's_Bader_charge_e": -0.06, "adatom's_Hirshfeld_moment_muB": 1.73, "cell's_moment_muB": 2.0, "highest_filled_and_lowest_empty_level_at_the_sampled_k_points_from_the_vacuum_eV": {"r²SCAN+rVV10": [-6.3, -5.0], "HSE06+D3(BJ)": [-6.95, -4.46]}, "atoms_around_the_adatom_A": "Os 0.00 0.00 0.00; O -0.89 -1.62 0.41; O 0.73 1.86 -0.32; Si 1.35 -1.44 -1.18; Si 2.01 0.91 -1.02; O -2.57 0.98 -0.57; Si -1.79 -2.29 -0.74; O 2.75 -0.61 -1.22; O 1.47 -2.90 -0.44; Si 0.03 3.18 -0.96; O -1.50 -1.95 -2.31; O 0.99 -1.76 -2.73; O 1.92 1.39 -2.60; O -1.43 3.29 -0.27; O 3.19 1.74 -0.26; O -3.26 -1.66 -0.50; Si -3.64 -0.18 -1.00; Si -2.72 2.58 -0.93; O -0.15 3.05 -2.55; Si -0.39 -2.10 -3.48"}, "rearranged structure": {"energy_over_the_lowest_site_eV": -0.484, "place": "beneath the surface", "nearest_neighbours_A": "1 O at 1.98, 1 O at 2.03, 1 Si at 2.25, 1 O at 2.26, 1 Si at 2.35, 1 O at 2.45, 1 Si at 2.63", "height_over_the_clean_slab's_outermost_atom_A": -1.76, "most_displaced_atom_of_the_slab": "O, by 1.03 Å, with its neighbours 1 Si at 1.65, 1 Si at 1.66 Å", "adatom's_Bader_charge_e": -0.17, "adatom's_Hirshfeld_moment_muB": 0.0, "highest_filled_and_lowest_empty_level_at_the_sampled_k_points_from_the_vacuum_eV": {"r²SCAN+rVV10": [-5.38, -2.62]}, "atoms_around_the_adatom_A": "Os 0.00 0.00 0.00; O -0.19 -1.43 -1.36; O -1.98 0.40 -0.22; Si 0.02 -1.32 1.83; O 2.03 -0.98 -0.16; Si -1.72 0.35 1.57; O -0.72 1.66 1.66; Si 1.38 -1.57 -1.60; O 0.64 1.68 -2.03; O -1.30 -0.80 2.68; O 1.50 -1.04 2.50; Si 2.65 -1.15 1.38; O -0.70 3.25 -0.51; O 0.07 -2.94 1.66; Si -3.07 0.02 -1.39; O 1.89 -0.53 -2.75; Si -0.77 3.18 1.13; Si 0.63 3.20 -1.45; Si 1.30 0.88 -3.28; O 2.46 2.23 1.65; O -3.25 0.74 1.92; O -3.02 -1.45 -2.05; O -2.87 1.06 -2.62; O 1.75 -3.08 -1.98; O 1.87 3.58 -0.49; O 3.79 -0.03 1.53"}}, "clean_surface": {"band_edges_on_a_Γ_centred_3x3_mesh_from_the_vacuum_eV": {"r²SCAN+rVV10": [-8.75, -2.25], "HSE06+D3(BJ)": [-9.68, -1.99]}, "the_same_at_the_k_points_of_the_adatom's_runs,_which_can_miss_the_edges": {"r²SCAN+rVV10": [-8.75, -2.25], "HSE06+D3(BJ)": [-9.68, -1.99]}}, "free_atom": {"moment_muB": {"r²SCAN+rVV10": 4.0, "rev-vdW-DF2": 4.0, "PBEsol": 4.0, "HSE06+D3(BJ)": 4.0}}, "notes_on_the_results": {"doubts": ["The search met a structure in which the atom has gone beneath the surface, or displaced or reacted with its atoms, and which is 0.48 eV lower in r²SCAN+rVV10. So any barriers are those of a metastable adatom, and the barrier to that structure, which wasn't calculated, may be lower."]}, "run_times": ["r²SCAN+rVV10 relaxation of a clean slab (126 atoms): 133 s on 16 vCPUs (AMD EPYC).", "search for sites and paths on the learned potential PET-MAD-S v1.6.0 (127 atoms): 5,868 s on 16 vCPUs (Intel Xeon).", "r²SCAN+rVV10 single points that steer the search in the DFT code, 34 runs (127 atoms): 313 to 3,471 s each on 16 vCPUs (AMD EPYC, AMD EPYC 9755, Intel Xeon).", "search for sites and paths on the learned potential PET-OMat-S v1.0.0, corrected to the DFT points so far, 11 runs (127 atoms): 1,124 to 14,105 s each on 16 vCPUs (AMD EPYC, Intel Xeon).", "r²SCAN+rVV10 points that settle a minimum, and its search for lower states, in the DFT code (127 atoms): 1,331 s on 16 vCPUs (AMD EPYC).", "r²SCAN+rVV10 points that settle a saddle, and its search for lower states, in the DFT code, 4 runs (127 atoms): 1,324 to 9,137 s each on 16 vCPUs (AMD EPYC, Intel Xeon).", "r²SCAN+rVV10 points that settle a saddle, and its search for lower states, in the DFT code, 23 runs (127 atoms): 42 to 480 s each on one H100.", "r²SCAN+rVV10 single points that steer the search in the DFT code, 22 runs (127 atoms): 15 to 55 s each on one H100.", "r²SCAN+rVV10 points that settle a minimum, and its search for lower states, in the DFT code, 9 runs (127 atoms): 45 to 93 s each on one H100.", "r²SCAN+rVV10 single point of a clean slab, with the search for lower states, in the DFT code (126 atoms): 94 s on 16 vCPUs (AMD EPYC).", "r²SCAN+rVV10 states of a free atom in the DFT code (1 atoms): 363 s on 8 vCPUs (AMD EPYC).", "r²SCAN+rVV10 single point of a clean slab, for its band edges, in the DFT code (126 atoms): 9 s on one H200.", "rev-vdW-DF2 relaxation of a clean slab, 2 runs (126 atoms): 51 to 111 s each on 16 vCPUs (AMD EPYC).", "rev-vdW-DF2 single point of a clean slab, with the search for lower states, in the DFT code (126 atoms): 117 s on 16 vCPUs (AMD EPYC).", "rev-vdW-DF2 states of a free atom in the DFT code (1 atoms): 53 s on 8 vCPUs (AMD EPYC).", "rev-vdW-DF2 points that settle a minimum, and its search for lower states, in the DFT code (127 atoms): 39 s on one H100.", "PBEsol relaxation of a clean slab, 2 runs (126 atoms): 35 to 86 s each on 16 vCPUs (AMD EPYC).", "PBEsol single point of a clean slab, with the search for lower states, in the DFT code (126 atoms): 106 s on 16 vCPUs (AMD EPYC).", "PBEsol states of a free atom in the DFT code (1 atoms): 35 s on 8 vCPUs (AMD EPYC).", "PBEsol points that settle a minimum, and its search for lower states, in the DFT code (127 atoms): 35 s on one H100.", "HSE06+D3(BJ) single point of a clean slab, with the search for lower states, in the DFT code (126 atoms): 33 s on one H200.", "HSE06+D3(BJ) states of a free atom in the DFT code (1 atoms): 298 s on 8 vCPUs (AMD EPYC 9755).", "HSE06+D3(BJ) single point of a clean slab, for its band edges, in the DFT code (126 atoms): 13 s on one H100.", "HSE06+D3(BJ) single points, with the search for lower states, in the DFT code (127 atoms): 69 s on one H100."]}